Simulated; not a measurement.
{"formula": "RbHg5Br11", "space_group": "C2/m", "property": "band gap", "method": {"name": "HSE06, without phonons or spin–orbit coupling, but for the values that name the coupling", "program": "dft", "known_error": "In our tests on 150 semiconductors to which it gave 1 to 4 eV, HSE06 missed the measured gap by 0.3 eV on average, and was up to about 1 eV too narrow in ionic ones."}, "notes": ["The change that spin–orbit coupling makes to the gap is from HSE06 made self-consistent with it.", "In our tests on 16 gaps under 4 eV, HSE06 with the coupling was 0.2 eV narrower than measured on average, and it can be 1 eV narrower in an ionic crystal.", "Coordinates of k are in the reciprocal axes of the conventional cell."], "structure": {"cell": {"a": 12.069, "b": 14.843, "c": 6.799, "beta": 118.24}, "sites": [["Rb", "2a", 0, 0, 0], ["Hg", "2b", 0, 0.5, 0], ["Hg", "8j", 0.1855, 0.1668, 0.6836], ["Br", "2c", 0, 0, 0.5], ["Br", "4i", 0.3526, 0, 0.5971], ["Br", "8j", 0.0757, 0.2214, 0.2935], ["Br", "8j", 0.2037, 0.3768, 0.9198]], "relaxed_in": "r²SCAN+rVV10", "starting_structure": "a calculated one from the Alexandria database"}, "values": {"band_gap_eV": 3.2, "gap_type": "indirect", "valence_top_at": "zone-boundary point k = (1, 0, −0.5)", "conduction_bottom_at": "Γ", "least_direct_gap_eV": 3.36, "least_direct_gap_at": "Γ", "band_gap_with_spin_orbit_eV": 3.1, "least_direct_gap_with_spin_orbit_eV": 3.29}, "ground_state": {"method": "r²SCAN+rVV10", "program": "dft", "energy_above_hull_meV_per_atom": 1, "band_gap_eV": 2.47, "band_gap_with_spin_orbit_eV": 2.39, "magnetic_order": "none"}, "run_times": {"this_property": ["HSE06 single point with band energies (17 atoms, 24 k-points, bands at 4 k-points): 21 s on 32 vCPUs (Intel Xeon).", "HSE06 single point with band energies (17 atoms, 12 k-points, bands at 1 k-point): 23 s on 16 vCPUs (Intel Xeon).", "HSE06+SOC single point with band energies (17 atoms, 12 k-points, bands at 1 k-point): 62 s on 32 vCPUs (Intel Xeon).", "Together these used 50 vCPU-minutes."]}}